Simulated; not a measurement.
{"formula": "BiCuPdSe3", "space_group": "P2_12_12_1", "property": "point defect", "of": {"defect": "Cu vacancy"}, "method": {"name": "HSE06 supercell at one k-point, with the atoms held where r²SCAN left them after a search in PBEsol, and corrected for its size", "program": "VASP 6.6.1, with our DFT code for the band gap and the permittivities, and pydefect 0.10.1 for the correction"}, "notes": ["This method can miss carriers that trap themselves on low-spin Co in its oxides, so it may miss one on Pd here, and a shallow level may in truth be deep.", "A shallow level's depth isn't the hybrid's own, since the model takes its mass and permittivity from the study in r²SCAN.", "The remaining notes are on the crystal's structure and ground state.", "r²SCAN puts Cu's and Ag's filled d levels too high, so such a compound's gap is typically 0.6 to 1.1 eV too narrow, and can close."], "caution": "Some of these results are doubtful; see the notes after them.", "structure": {"cell": {"a": 5.125, "b": 8.054, "c": 13.437}, "sites": [["Bi", "4a", 0.0879, 0.1216, 0.1326], ["Cu", "4a", 0.0301, 0.1147, 0.4393], ["Pd", "4a", 0.0068, 0.6342, 0.7503], ["Se", "4a", 0.2284, 0.1331, 0.9124], ["Se", "4a", 0.2331, 0.6331, 0.9142], ["Se", "4a", 0.2463, 0.3822, 0.7026]], "relaxed_in": "r²SCAN", "starting_structure": "a measured one from the Crystallography Open Database"}, "values": {"host_band_gap_eV": 1.0, "stable_charges": [0, -1], "transition_levels": [{"charges": "0/-1", "above_valence_band_eV": 0.01, "below_conduction_band_eV": 0.99, "kind": "shallow acceptor"}]}, "ground_state": {"method": "r²SCAN", "program": "our DFT code", "energy_above_hull_meV_per_atom": 0, "magnetic_order": "none"}, "notes_on_the_results": {"notes": ["Charges from +1 to −1 were calculated, in a supercell of 48 atoms whose images lie 9.5 Å apart. There, at one mean-value k-point, away from Γ, VASP relaxed six defect structures with PBEsol, and then, with r²SCAN, the best at each charge that the defect held. A relaxation stops, often at its first step in the second functional, once it is predicted to gain under 4 meV more in the first or 8 meV in the second, and that gain is counted. One that runs out of steps may have up to 50 meV left. The size correction (after Kumagai and Oba) uses a static permittivity of 29 to 35 by axis, from our DFT code's perturbation theory with r²SCAN. That functional gives this crystal a direct gap of only 0.53 eV, so the permittivity is a rough one, from a coarse k-mesh that avoids the points of high symmetry.", "VASP then ran HSE06 on two of the defect's structures and on the perfect cell, with the atoms held. Those are the states that were stable in r²SCAN or might become so, and the hybrid hasn't tested any other charge. The valence-band top is the perfect cell's highest level, moved by r²SCAN's step from its k-point to the true top, and the gap of 1.0 eV is HSE06's by our DFT code. These values leave out spin–orbit coupling, which narrows the ground state's gap by 0.09 eV.", "As the Fermi level rises through the gap, the defect's charge goes from 0 to −1. (0/−1) is shallow: no deeper state of its hole was found, and a hydrogen-like model with a calculated band mass of 0.86 free-electron masses binds it by roughly 0.012 eV. No positive state was found to be stable in the gap.", "Counting from the valence-band top, the study from r²SCAN's energies, in the same gap, has (0/−1) shallow, about 0.012 eV from the valence-band top by a hydrogen-like model.", "At a charge of −1, its 4 nearest Se (at first 2.39 Å away) move about 0.05 Å inwards.", "In HSE06 some of the charge is in a band at a charge of 0, so that state is left out.", "These further numbers aren't settled. A state at a charge of 0 isn't counted, since some of the charge is in a band. If it is counted, then by HSE06's own states, at 0 and −1, (0/−1) lies 0.16 eV above the valence-band top. The energy of so spread a hole depends on the cell. At its one k-point, the perfect crystal's highest filled level lies 0.07 eV below the valence-band top, and the hole gains up to 0.12 eV by exchange with itself.", "The remaining notes are on the crystal's structure and ground state.", "The ground state's band edges weren't searched for again with spin–orbit coupling, so its gap with that may be too wide."], "on_the_method": {"known_error": "This sort of defect wasn't checked systematically, but donors' levels deeper than 0.1 eV were 0.3 eV from measured ones on average, and anion vacancies' 0.5 eV."}}, "run_times": {"this_property": ["Our DFT code, HSE06 single point with band energies (24 atoms, 30 k-points, bands at 9 k-points): 12 min on 32 vCPUs (AMD EPYC).", "Our DFT code, r²SCAN single point with band energies (24 atoms, 54 k-points, bands at 4 k-points): 23 s on 16 vCPUs (AMD EPYC).", "Our DFT code, r²SCAN DFPT permittivity and Born charges with their ground state (24 atoms, 30 k-points): 36 min on 16 vCPUs (AMD EPYC).", "Our DFT code, r²SCAN DFPT Γ-point phonons with their ground state (24 atoms, 30 k-points): 6.2 h on 16 vCPUs (AMD EPYC).", "pydefect, finite-size charge corrections, 6 runs: 2 s each on 4 vCPUs (AMD EPYC), summing to 12 s.", "Its runs, timed or not, include those on the perfect crystal, and the semilocal search for the defect's structures."]}}